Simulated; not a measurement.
{"material": "amorphous As₂₉S₇₁", "family": "infrared chalcogenide glasses", "design": {"base": "S", "second": "As", "second_percent": 29, "third": null, "third_percent": 0, "fourth": null, "fourth_percent": 0}, "nominal_atomic_percent": {"As": 29.0, "S": 71.0}, "method": "One cell of this glass, which learned potentials quenched from the melt and DFT then relaxed. One cell's values scatter about the glass's. The melts were cooled under a load, which was chosen to bring six trial glasses near their measured densities. So fast a quench leaves more disorder than a real glass has, and the composition may really crystallise or unmix. VASP then calculated the cells in r²SCAN+rVV10 at one k-point, without spin. A learned potential proposes how the ions follow a strain or a field, and directions in which it slides are pinned. That can leave one cell's modulus a fifth too high. The moduli are Voigt's averages, an upper bound. Neighbours are counted within 0.4 Å of the sum of their covalent radii but not across four-membered rings, and their means are over the atoms. The mean bond length averages each kind of bond's median. The formation energy is from the elements' crystals and molecules, with no correction. The electrons' responses are plain r²SCAN's. The spectrum is of independent electrons on a finer mesh, with the empty bands raised by HSE06's shift. Tauc's line is fitted where α is 100,000 to 400,000 per cm. The index is at 1550 nm, from that spectrum alone. The index leaves out the defects' absorption, below the Tauc gap or under 0.25 eV in r²SCAN. A nearly gapless cell's index can be a fifth from the others'.", "check_against_measurements": {"summary": "Against measurements on chalcogenide films and glasses, this method's mean error, and its root-mean-square error in a change, were: density 3% low and 4% (32 cases, and 1 with no value); Young's modulus 14% low and 20% (32 cases); index 7% high and 11% (18 cases); dielectric constant κ 4% high and 24% (8 cases, and 2 with no value); Tauc gap 22% low and 29% (27 cases). Over amorphous materials of all sorts, they were 1% high and 2% for 50 bond lengths, and 1% high and 13% for 53 coordination numbers. Between like materials the Tauc gap did no better than predicting no change. There were too few cases to judge dielectric constant κ. No formation energy or thermal conductivity was compared.", "properties": {"density": {"bar": "met", "least_change_taken_as_resolved": "10%"}, "Young's modulus": {"bar": "missed, with an error in a change of 20%, against a bar of 13% and 44% for predicting no change", "least_change_taken_as_resolved": "22%"}, "refractive index": {"bar": "missed, with an error in a change of 11%, against a bar of 3.5% and 22% for predicting no change", "least_change_taken_as_resolved": "13%"}, "mean bond length": {"bar": "missed, with an error in a change of 2.7% among films, against a bar of 2% and 22% for predicting no change", "least_change_taken_as_resolved": "4%"}, "mean coordination number": {"bar": "missed, with an error in a change of 13% (15% among films), against a bar of 10% and 69% for predicting no change", "least_change_taken_as_resolved": "17%"}}, "failed": {"Tauc gap, between like materials": "an error in a change of 29%, against a bar of 9% and 24% for predicting no change"}}, "atoms_in_the_cell": {"As": 28, "S": 69}, "density_g_per_cm3": 2.795, "youngs_modulus_gpa": 13.451, "mean_coordination": 2.309, "mean_bond_length_angstrom": 2.229, "formation_energy_ev_per_atom": -0.013, "bulk_modulus_gpa": 11.612, "shear_modulus_gpa": 5.146, "failures": [], "structure_from_the_learned_potential": {"cubic_cell_side_angstrom": 13.514, "positions_angstrom": {"As": [[1.546, 7.13, 6.17], [13.498, 0.715, 2.48], [4.396, 2.361, 2.241], [0.462, 0.592, 7.345], [7.427, 10.896, 9.352], [4.248, 10.62, 11.323], [5.164, 9.114, 3.981], [1.726, 9.839, 9.933], [9.24, 8.07, 10.948], [12.686, 3.59, 5.736], [4.532, 2.801, 8.392], [8.622, 8.747, 0.562], [2.485, 4.203, 11.112], [13.05, 10.185, 12.493], [12.257, 3.07, 12.253], [4.069, 0.447, 12.764], [9.471, 1.568, 0.389], [11.923, 8.33, 5.124], [12.247, 2.636, 9.117], [11.972, 4.786, 2.352], [5.325, 5.938, 11.882], [9.286, 6.655, 3.311], [0.765, 8.787, 1.62], [9.666, 11.963, 0.025], [7.238, 0.948, 9.675], [6.138, 11.171, 6.055], [9.786, 8.333, 7.647], [7.16, 4.079, 5.243]], "S": [[5.804, 5.861, 4.745], [8.44, 12.825, 8.684], [10.845, 8.324, 3.15], [7.391, 3.405, 3.059], [12.584, 11.364, 3.893], [2.929, 8.583, 3.961], [0.892, 2.611, 8.282], [2.166, 10.762, 6.494], [5.351, 9.056, 6.238], [1.337, 2.406, 3.406], [1.614, 9.943, 13.407], [2.472, 11.883, 10.665], [8.058, 2.518, 8.207], [6.629, 3.926, 8.518], [7.562, 7.647, 2.217], [8.224, 10.361, 5.421], [5.174, 7.777, 13.216], [5.423, 2.591, 5.334], [9.975, 5.47, 1.516], [0.739, 0.005, 0.393], [12.155, 2.917, 1.059], [6.052, 11.938, 10.821], [10.482, 13.405, 1.565], [0.744, 10.357, 7.921], [13.491, 7.034, 0.357], [6.736, 8.922, 12.621], [4.225, 12.617, 1.026], [3.417, 5.248, 12.905], [7.312, 7.625, 9.69], [5.181, 11.381, 4.019], [4.268, 2.898, 10.68], [5.211, 2.141, 0.207], [8.307, 10.777, 1.419], [11.815, 0.546, 8.835], [4.497, 5.731, 6.335], [3.027, 5.718, 9.472], [3.276, 12.356, 7.152], [7.849, 1.459, 3.45], [0.182, 6.238, 7.837], [9.401, 4.574, 10.818], [9.241, 10.35, 10.642], [2.706, 7.603, 2.166], [8.006, 6.94, 7.888], [7.927, 3.705, 11.984], [2.671, 0.538, 6.207], [0.828, 12.336, 3.535], [11.047, 3.665, 4.125], [1.28, 6.795, 9.452], [0.04, 6.834, 4.514], [5.344, 0.744, 8.407], [10.246, 13.036, 5.541], [1.888, 1.27, 12.838], [12.892, 1.337, 5.481], [3.886, 9.252, 9.528], [8.019, 0.078, 13.045], [3.57, 0.247, 2.585], [11.14, 3.69, 7.377], [10.686, 6.823, 6.268], [11.943, 10.396, 0.813], [2.66, 5.173, 5.652], [11.845, 11.746, 5.802], [9.007, 11.923, 4.357], [11.017, 5.019, 11.961], [10.835, 7.529, 9.477], [12.781, 7.914, 12.138], [2.328, 3.408, 1.957], [7.078, 5.144, 13.152], [10.704, 1.507, 11.945], [6.588, 0.955, 5.172]]}}, "structure_relaxed_by_dft": {"cubic_cell_side_angstrom": 13.681, "positions_angstrom": {"As": [[1.734, 7.088, 6.134], [13.541, 0.722, 2.656], [4.208, 2.583, 2.362], [0.67, 0.955, 7.805], [7.173, 10.963, 9.447], [4.255, 10.979, 11.708], [5.216, 9.171, 3.858], [1.701, 10.057, 10.337], [9.018, 7.908, 10.743], [12.778, 3.516, 6.075], [4.787, 3.01, 8.553], [8.783, 8.953, 0.283], [2.603, 4.378, 11.156], [13.157, 10.252, 12.64], [12.348, 3.913, 13.01], [3.883, 0.539, 13.087], [9.723, 1.492, 13.562], [12.297, 8.237, 5.228], [13.138, 3.24, 9.506], [11.737, 4.758, 2.966], [5.275, 6.192, 12.304], [9.279, 7.294, 3.606], [0.781, 8.769, 1.7], [10.248, 11.982, 13.33], [7.265, 0.833, 9.585], [6.291, 11.25, 5.908], [9.857, 8.089, 7.469], [7.373, 4.11, 4.522]], "S": [[5.681, 5.653, 3.952], [8.283, 12.758, 8.582], [11.129, 8.577, 3.292], [7.963, 2.833, 2.68], [12.868, 11.413, 3.89], [3.003, 8.577, 3.915], [1.351, 3.046, 8.141], [2.424, 10.444, 6.96], [5.524, 9.103, 6.117], [1.153, 2.471, 3.585], [1.495, 10.015, 13.667], [2.411, 12.137, 10.954], [8.217, 2.342, 8.179], [6.989, 3.793, 8.87], [7.787, 8.154, 2.132], [8.333, 10.437, 5.164], [5.206, 8.083, 13.569], [5.958, 2.589, 5.441], [9.702, 5.474, 2.28], [0.485, 0.24, 0.43], [11.871, 3.089, 1.434], [6.074, 12.176, 11.018], [10.731, 13.594, 1.156], [0.827, 10.501, 8.189], [13.106, 7.252, 0.529], [6.767, 9.008, 12.655], [4.06, 12.946, 1.216], [3.251, 5.456, 13.043], [7.259, 7.484, 9.23], [5.16, 11.461, 3.963], [4.497, 3.18, 10.849], [4.996, 2.292, 0.304], [8.573, 11.093, 0.886], [13.116, 0.953, 9.772], [4.816, 5.802, 5.826], [3.247, 5.863, 9.537], [3.422, 12.229, 7.385], [6.953, 1.055, 2.957], [0.4, 6.285, 7.866], [9.153, 4.587, 11.387], [9.058, 10.229, 10.505], [2.728, 7.609, 2.116], [8.167, 6.602, 7.64], [7.674, 3.782, 12.602], [2.399, 13.663, 6.484], [0.871, 12.526, 3.569], [11.044, 3.317, 4.616], [1.564, 7.008, 9.385], [0.192, 6.737, 4.498], [5.238, 0.867, 8.399], [10.437, 13.008, 5.48], [1.741, 1.454, 13.139], [13.001, 1.226, 6.05], [3.864, 9.419, 10.067], [8.618, 0.098, 12.358], [3.404, 0.458, 2.743], [11.518, 3.629, 7.978], [11.015, 6.636, 6.179], [11.927, 10.523, 0.752], [2.884, 5.136, 5.705], [12.047, 11.724, 5.754], [9.21, 12.005, 4.19], [10.596, 5.424, 12.527], [10.768, 7.432, 9.458], [13.069, 7.959, 12.308], [2.065, 3.549, 2.143], [6.848, 5.282, 0.019], [11.532, 2.106, 12.017], [7.078, 0.925, 5.011]]}}, "run_times": ["melt and quench on a learned NEP in LAMMPS, and an anneal on PET-MAD-S 1.6, 6 runs (97 to 103 atoms): 1,153 to 1,318 s each on 4 vCPUs (AMD EPYC).", "r²SCAN+rVV10 relaxation in VASP, 6 runs (97 to 103 atoms): 674 to 6,137 s each on 16 vCPUs (AMD EPYC, Intel Xeon).", "r²SCAN response to a field in VASP, 3 runs (97 to 103 atoms): 1,452 to 2,047 s each on 16 vCPUs (AMD EPYC).", "r²SCAN+rVV10 force constants in VASP, 2 runs (97 to 103 atoms): 491 to 764 s each on 16 vCPUs (AMD EPYC).", "r²SCAN+rVV10 elastic constants in VASP, 5 runs (97 to 103 atoms): 737 to 6,414 s each on 16 vCPUs (AMD EPYC, Intel Xeon).", "HSE06 levels in VASP, 4 runs (97 to 103 atoms): 135 to 244 s each on 16 vCPUs (AMD EPYC).", "r²SCAN optical spectrum in VASP, 4 runs (97 to 103 atoms): 376 to 727 s each on 16 vCPUs (AMD EPYC, Intel Xeon).", "r²SCAN response to a field in VASP, with no result: 79 s on 16 vCPUs (AMD EPYC).", "r²SCAN+rVV10 force constants in VASP, with no result: 205 s on 16 vCPUs (AMD EPYC).", "r²SCAN+rVV10 elastic constants in VASP, with no result: 618 s on 16 vCPUs (AMD EPYC)."]}